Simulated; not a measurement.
{"formula": "K4Fe3F12", "space_group": "C2/m", "property": "Bader charges", "method": {"name": "r²SCAN+U (U = 2.5 eV on Fe), with Bader's analysis of the density", "program": "our DFT code", "known_error": "In our tests on over 100 crystals, our DFT code's and VASP's mean charges of an element differed by 0.01 e in the median, and by about 0.3 e at most, in perchlorates, where our DFT code's match a calculation with all the electrons."}, "notes": ["Sites are numbered by element in the order of the structure's list, and are given only where an element's atoms differ by 0.05 e or more.", "A Bader charge is not an oxidation state: in a salt it's usually smaller, and in an alloy it also counts how the atoms share the space.", "Our own script averages the atoms' charges, and gives any maximum of the density on a bond between two like atoms of a non-metal or metalloid to those atoms.", "The remaining notes are on the crystal's structure and ground state.", "In our tests on five chlorides and bromides, the gap in r²SCAN with a U was up to 1.5 eV too narrow. We have tested no fluoride, whose gap may be several eV too narrow.", "r²SCAN+U can choose the wrong magnetic order, or give one to a crystal that really has none.", "With a U, an order of the d orbitals can distort a crystal far more than it really does."], "caution": "The crystal's structure or ground state is in some doubt; see the notes after the results.", "values": {"mean_charges_e": {"K": 0.9, "Fe": 1.95, "F": -0.79}, "charges_of_unlike_sites_e": {"Fe1": 1.61, "Fe2": 2.11}, "mean_basin_volumes_Å3": {"K": 18.0, "Fe": 8.0, "F": 14.2}}, "structure": {"cell": {"a": 9.963, "b": 5.758, "c": 9.838, "beta": 109.31}, "sites": [["K", "4i", 0.1392, 0, 0.4152], ["K", "4i", 0.2854, 0, 0.8628], ["Fe", "2a", 0, 0, 0], ["Fe", "4i", 0.42, 0, 0.2568], ["F", "4i", 0.2177, 0, 0.1217], ["F", "4i", 0.3838, 0, 0.6419], ["F", "8j", 0.0438, 0.2611, 0.8792], ["F", "8j", 0.1274, 0.2553, 0.6415]], "relaxed_in": "r²SCAN+U (U = 2.5 eV on Fe)", "starting_structure": "a measured one from the Crystallography Open Database"}, "ground_state": {"method": "r²SCAN+U", "program": "our DFT code", "energy_above_hull_meV_per_atom": 0, "magnetic_order": "ferrimagnetic", "kind_of_order_is_decided_in_this_method": false}, "notes_on_the_results": {"notes": ["The remaining notes are on the crystal's structure and ground state.", "The crystal's structure is within 0.1 Å of space group R-3m.", "The crystal's relaxation began in space group R-3m with 19 atoms in the primitive cell, and didn't keep that symmetry.", "The magnetic order is undecided, since the lowest states are too close to rank with confidence."]}, "run_times": {"this_property": ["Our DFT code, r²SCAN+U single point with Bader charges (19 atoms, 196 k-points, spin-polarised): 44 s on 16 vCPUs (AMD EPYC)."]}}